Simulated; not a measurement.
{"formula": "C8H6Br2O", "space_group": "P2_12_12_1", "property": "spin–orbit splittings at the band edges", "method": {"name": "r²SCAN with spin–orbit coupling", "program": "dft", "known_error": "In our tests on 11 semiconductors with no atom heavier than tellurium, r²SCAN's split-off energies were typically 5% under the measured ones (in Carrier and Wei, arXiv:cond-mat/0403409), while its gaps are usually too narrow, and its spin splittings have had only one test against measurement (Sakano et al., arXiv:1205.3005)."}, "notes": ["The bands, and so the gap, were made self-consistent with spin–orbit coupling, with no atom moved.", "Coordinates of k are in the reciprocal axes of the conventional cell.", "The remaining notes are on the crystal's structure and ground state.", "In a crystal of molecules, the gap in r²SCAN+rVV10 was typically 35 to 45% narrower than by G₀W₀ in our tests."], "structure": {"cell": {"a": 3.966, "b": 9.498, "c": 21.813}, "sites": [["C", "4a", 0.0109, 0.073, 0.3388], ["C", "4a", 0.0559, 0.4333, 0.1447], ["C", "4a", 0.0832, 0.6819, 0.1214], ["C", "4a", 0.1802, 0.1116, 0.2806], ["C", "4a", 0.2135, 0.4028, 0.0895], ["C", "4a", 0.2131, 0.0086, 0.7399], ["C", "4a", 0.198, 0.4871, 0.5509], ["C", "4a", 0.2409, 0.6527, 0.0663], ["H", "4a", 0.0108, 0.8465, 0.3254], ["H", "4a", 0.0285, 0.7899, 0.134], ["H", "4a", 0.0325, 0.0775, 0.7626], ["H", "4a", 0.0719, 0.9269, 0.2264], ["H", "4a", 0.1858, 0.2627, 0.5358], ["H", "4a", 0.2652, 0.295, 0.0765], ["O", "4a", 0.2295, 0.2342, 0.2669], ["Br", "4a", 0.0015, 0.9453, 0.6645], ["Br", "4a", -0.0055, 0.5278, 0.4743]], "relaxed_in": "r²SCAN+rVV10", "starting_structure": "a measured one from the Crystallography Open Database"}, "values": {"r²SCAN_gap_without_the_coupling_eV": 3.34, "r²SCAN_gap_with_the_coupling_eV": 3.33, "valence_top_at": "near k = (0.46, 0.17, 0.17)", "conduction_bottom_at": "near k = (0.42, 0, 0)", "valence_spin_splitting_meV": 8, "valence_spin_splitting_coefficient_α_eV_Å": 0.05, "conduction_spin_splitting_meV": 0}, "ground_state": {"method": "r²SCAN+rVV10", "program": "dft", "energy_above_hull_meV_per_atom": 216, "magnetic_order": "none"}, "notes_on_the_results": {"notes": ["Without the coupling, neither edge is a threefold level that lies clear of the other bands, so no split-off energy is given.", "Spins at the valence edge: the next level's spin isn't opposed to the edge's. The edge and the nearest level with an opposed spin lie 8.3 meV apart. The edge lies 0.137 Å⁻¹ from the zone-boundary point k = (0.5, 0, 0), where time reversal makes them meet, and 3.3 meV higher than the band there. Near that point they part by 2αk, with a linear coefficient α of 0.05 eV Å along [1 0 0] and next to nothing across it. The spins keep mostly to one axis, along [1 0 0]. Their component along it makes up 100% of their squared length, with each direction of k weighted by its splitting squared. Rashba's pattern makes up 0% of the spins' squared length, with the same weights.", "Spins at the conduction edge: the band's two branches lie within 1 meV of each other. At the zone-boundary point k = (0.5, 0, 0) the level is fourfold, or nearly, so no one linear coefficient describes it."]}, "run_times": {"this_property": ["r²SCAN single point (68 atoms, 12 k-points): 62 s on 4 vCPUs (Intel Xeon).", "r²SCAN single point (68 atoms, 48 k-points): 21 s on 16 vCPUs (AMD EPYC).", "r²SCAN single point with band energies, 3 runs (68 atoms, 12 k-points): from 14 s (bands at 14 k-points) to 97 s (bands at 31 k-points) on 16 vCPUs, summing to 2.8 min.", "r²SCAN+SOC single point with band energies (68 atoms, 12 k-points, with a search for the band edges over many further k-points): 2.8 min on 16 vCPUs (AMD EPYC).", "Together these used 98 vCPU-minutes."]}}